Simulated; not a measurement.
{"material": "amorphous Sn₆₁Zn₂₀Hf₁₉ oxide", "nominal_atomic_percent": {"Hf": 6.79, "O": 64.29, "Sn": 21.79, "Zn": 7.14}, "how_its_cells_were_made": "The learned potential PET-MAD-S 1.6 cooled 6 melts of about 101 atoms (starting temperature 3200 to 3900 K) at 71 to 220 K/ps, with its pressure corrected to DFT's, to 45% of their starting temperature, and then to 300 K in a few ps. VASP, in r²SCAN+rVV10 without spin, then relaxed each glass's atoms and volume at 0 K. Springs kept the hot anions from pairing. So fast a quench leaves more disorder than a real glass has, and the composition may really crystallise or unmix.", "cell": "Number 3 of 6. One cell's values scatter about the glass's.", "atoms_in_the_cell": {"Hf": 7, "O": 65, "Sn": 22, "Zn": 7}, "structure": {"method": "A learned potential's quench, last relaxed in r²SCAN+rVV10 by our DFT code.", "cubic_cell_side_angstrom": 10.803, "positions_angstrom": {"Hf": [[9.36, 9.79, 3.99], [1.15, 10.34, 9.23], [7.37, 7.46, 9.31], [3.7, 3.4, 5.58], [4.05, 0.46, 0.25], [5.98, 2.47, 7.95], [0.04, 0.52, 6.56]], "O": [[10.32, 2.11, 0.48], [3.81, 5.42, 5.07], [1.38, 1.23, 8.07], [3.83, 1.72, 6.83], [1.69, 0.83, 5.19], [6.97, 2.59, 4.15], [4.46, 9.58, 7.22], [1.69, 9.65, 7.17], [0.64, 6.25, 4.67], [4.45, 3.62, 8.96], [6.39, 7.98, 2.05], [8.92, 4.02, 10.63], [5.36, 8.09, 9.96], [10.79, 0.55, 3.05], [0.35, 5.68, 10.67], [4.34, 2.81, 3.7], [0.42, 8.74, 3.68], [2.73, 8.84, 4.78], [2.1, 1.07, 10.45], [4.04, 6.66, 7.56], [0.87, 6.62, 7.06], [4.99, 5.15, 2.3], [10.43, 4.43, 8.27], [2.37, 4.02, 7.24], [1.79, 2.46, 2.32], [6.71, 5.57, 4.7], [9.28, 0.78, 5.25], [8.75, 7.89, 4.44], [4.92, 0.1, 4.88], [6.76, 0.61, 7.2], [9.91, 0.19, 8.32], [2.13, 5.1, 2.11], [9.81, 3.22, 3.57], [10.78, 8.6, 9.35], [4.64, 1.1, 9.26], [7.9, 2.95, 6.94], [0.07, 10.39, 0.18], [0.93, 7.95, 1.25], [5.38, 3.9, 6.52], [9.02, 6.58, 8.33], [8.3, 5.4, 2.72], [7.32, 8.96, 7.76], [3.9, 5.62, 10.79], [7.97, 9.39, 10.27], [6.72, 3.41, 1.3], [8.96, 9.28, 2.07], [10.73, 2.61, 6.07], [1.96, 3.68, 9.94], [8.89, 7.13, 10.75], [9.36, 4.87, 5.85], [6.97, 3.87, 8.95], [2.6, 10.57, 1.83], [2.22, 6.99, 9.39], [3.4, 7.62, 1.8], [5.76, 7.95, 5.35], [7.45, 1.41, 9.78], [10.28, 9.46, 5.91], [7.26, 10.17, 4.32], [1.78, 3.81, 4.72], [2.99, 9.65, 9.82], [6.63, 5.97, 10.68], [4.21, 2.39, 0.75], [5.4, 10.73, 1.7], [6.75, 6.21, 7.65], [7.81, 0.89, 2.05]], "Sn": [[3.23, 10.6, 5.98], [3.83, 8.27, 8.67], [8.77, 2.75, 5.19], [2.91, 2.33, 8.74], [8.22, 2.25, 0.64], [7.99, 10.65, 8.68], [0.6, 4.61, 6.34], [6.25, 9.72, 6.12], [0.12, 6.69, 8.9], [9.94, 8.67, 0.5], [3.5, 3.62, 2.05], [5.18, 6.87, 1.0], [6.17, 0.83, 3.36], [2.11, 6.44, 0.59], [0.02, 3.73, 10.16], [6.64, 4.35, 3.13], [0.94, 0.93, 1.34], [5.4, 6.11, 6.14], [8.28, 4.8, 7.69], [0.69, 2.24, 4.01], [2.14, 8.9, 2.74], [0.92, 8.12, 5.61]], "Zn": [[3.3, 5.23, 8.71], [7.15, 9.7, 1.32], [9.39, 6.09, 4.21], [5.71, 4.17, 10.46], [6.97, 7.52, 3.83], [8.39, 5.56, 0.86], [2.31, 5.69, 3.93]]}}, "density": {"method": "The volume that VASP's r²SCAN+rVV10 gave after the learned potential's quench.", "known_error": "It was 4% from the measured density (root mean square) in 45 oxide glasses and dense films.", "g_per_cm3": 7.06}, "thermal_conductivity": {"method": "Calculated by the harmonic theory of Allen and Feldman, in r²SCAN+rVV10 without spin, by our plane-wave PAW DFT code. That relaxed the cell's atoms again at its volume, to 0.003 eV/Å, and found its force constants by perturbation theory, at 500 eV and Γ. They were interpolated to 4×4×4 wavevectors, with the long-ranged forces of the Born charges. A mode's diffusivity sums its couplings to the others by the heat flux, and we gave that sum's delta function a Gaussian's standard deviation of 1.1 meV, which is four spacings of the lower half of the modes. The modes have Bose–Einstein statistics, and the structure is frozen at every temperature. Anharmonicity, the long free paths of sound waves, any electrons' heat and a film's interfaces are left out.", "known_error": "It usually reads low, and it failed its check on films. For about 55 bulk oxide glasses at room temperature, it gave a median 0.8 of the measured value, and 0.65 to 1.1 for eight in ten. About a quarter of those were measured as diffusivities, which we multiplied by our own heat capacities. For 19 oxide and nitride films the median was 0.8 too, but that range was 0.5 to 1.6, and it predicted the changes between one laboratory's films no better than assuming none. In–Zn and In–Ga–Zn oxides read 0.45 to 0.75, and no oxide of Hf or Zr could be checked. Other temperatures are nearly unchecked, and the cold values can be much lower still, as Si₃N₄'s was at 100 K.", "at_300_k_w_per_m_k": 0.834, "along_x_y_and_z_at_300_k_w_per_m_k": [0.865, 0.841, 0.796], "by_temperature_w_per_m_k": {"100 K": 0.441, "150 K": 0.592, "200 K": 0.701, "250 K": 0.779, "300 K": 0.834, "400 K": 0.902, "500 K": 0.94, "600 K": 0.963}}, "dielectric_response": {"method": "Perturbation theory in r²SCAN+rVV10 by our DFT code, on a shifted 2×2×2 mesh, with the ions' part from the harmonic modes at Γ. One soft mode can dominate that part in a cell.", "known_error": "These weren't themselves checked against measurements. In 356 oxide cells both constants were a median 2% above those of a method in VASP, whose static constant erred by about 25% against measured oxides. That one was 1.6 to 1.8 times too high for five of nine films with much La or Zr, and only 0.4 to 0.6 of the four highest measured constants, those of Nb₂O₅, SrTa₂O₆, LaLuO₃ and a bismuth borate.", "electronic_dielectric_constant": 4.32, "static_dielectric_constant": 15.2, "mean_born_charges_e": {"Hf": 4.94, "O": -2.16, "Sn": 4.1, "Zn": 2.27}}, "notes_on_the_results": {"remarks": ["1 of the 6 melts showed Bragg peaks at first, and ended amorphous only when cooled again, faster."]}, "run_times": ["r²SCAN+rVV10 relaxation, perturbation theory with a field and Allen–Feldman sums in our DFT code (101 atoms): 666 s on 16 vCPUs (AMD EPYC)."]}